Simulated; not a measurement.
{"formula": "WMnAl", "space_group": "I4mm", "property": "Bader charges", "method": {"name": "r²SCAN, with Bader's analysis of the density", "program": "our DFT code", "known_error": "In our tests on over 100 crystals, our DFT code's and VASP's mean charges of an element differed by 0.01 e in the median, and by about 0.3 e at most, in perchlorates, where our DFT code's match a calculation with all the electrons."}, "notes": ["A Bader charge is not an oxidation state: in a salt it's usually smaller, and in an alloy it also counts how the atoms share the space.", "Our own script averages the atoms' charges, and gives any maximum of the density on a bond between two like atoms of a non-metal or metalloid to those atoms.", "Electrons between the atoms, as in an electride, count as an atom's unless the density has a maximum there.", "The values leave out spin–orbit coupling."], "caution": "The crystal's structure or ground state is in some doubt; see the notes after the results.", "values": {"mean_charges_e": {"W": -0.95, "Mn": -0.59, "Al": 1.54}, "mean_basin_volumes_Å3": {"W": 19.8, "Mn": 13.4, "Al": 7.1}}, "structure": {"cell": {"a": 2.967, "c": 9.169}, "sites": [["W", "2a", 0, 0, 0], ["Mn", "2a", 0, 0, 0.3536], ["Al", "2a", 0, 0, 0.6911]], "relaxed_in": "r²SCAN", "starting_structure": "a calculated one from the Alexandria database"}, "ground_state": {"method": "r²SCAN", "program": "our DFT code", "energy_above_hull_meV_per_atom": 206, "magnetic_order": "antiferromagnetic"}, "notes_on_the_results": {"notes": ["The remaining notes are on the crystal's structure and ground state.", "DFT often gives a metal weak moments that the real one lacks, so this one's may not be real."]}, "run_times": {"this_property": ["Our DFT code, r²SCAN single point with Bader charges (12 atoms, 2,048 k-points, spin-polarised): 2.3 min on 16 vCPUs (AMD EPYC)."]}}